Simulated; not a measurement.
{"fragment": "SiClF3", "formula": "SiClF3", "face": "CoSi(100)", "about": "Part of a network of reactions for the thermal atomic layer deposition of CoSi on itself. The slab was cut from the crystal at rev-vdW-DF2's lattice (a = 4.419 Å), and is 7.5 Å thick, with its lowest 50% of atoms held and Co and Si outermost. In rev-vdW-DF2 it had the lowest surface energy, by only 1 to 3%, of 29 endings of 6 low-index faces that aren't polar, each in its smallest cell, at chemical potentials midway between those of the film's equilibria with its two neighbouring solids. In rev-vdW-DF2's tests of this slab with Cl, CO and an adatom, a finer k-mesh than the energies' moved an energy of adsorption by up to 0.008 eV (0.5%), a wider cell (where the site was the same) by 0.005 eV (0.3%), and more held layers by 0.01 eV (0.7%), where the percentages are of those energies' mean size. The clean slab has no moment in rev-vdW-DF2, but r²SCAN+rVV10 has a magnetic state that is 20 meV an atom lower, which isn't used.", "method": "Plane-wave PAW DFT. rev-vdW-DF2 made the structures and vibrations, from starts that learned potentials proposed, and r²SCAN+rVV10, optB88-vdW and RPBE are single points on those structures. optB88-vdW is close kin to rev-vdW-DF2, so their agreement shows little, and RPBE has no dispersion, so it binds large fragments too weakly. A star marks what is adsorbed. Each fragment is alone in its cell on a clean face, where a film that grows is crowded and rough. Energies are electronic, with no zero-point energy unless they say so. The slab is Co48Si48, with its lowest 48 atoms held, in a cell of 1.17 nm² by 25 Å, with a dipole correction. Its k-mesh is 2×2 shifted for structures and 3×3 for energies, which are extrapolated from a Gaussian smearing of 0.2 eV. Each energy had a search for lower electronic states. rev-vdW-DF2's also tested for a magnet, and the other methods have spin only where it found one. Free molecules and solids were relaxed in rev-vdW-DF2 too, in cells and meshes of their own, and each method has one cutoff for them and the slab. Atoms count as bonded within 1.22 times the sum of their covalent radii plus 0.1 Å, and hollows of different stacking aren't told apart. Wavenumbers are with the slab held still, so by the reduced mass the stretch of a bond to one of its atoms is too low, by up to about half where that atom is much the lighter.", "search": "The learned potential PET-MAD relaxed 112 starts, which were made by bringing the free molecule down onto the face, so a form that lies behind a barrier isn't among them. It then tried 96 changes to the lowest. Another learned potential relaxed 144 more starts. DFT relaxed 5 of the proposed structures.", "known_errors": ["Against 9 binding energies of H, O and small molecules on Ru, Rh and Ir, derived from measurements, the mean absolute error was 0.33 eV (29% of the mean size) in rev-vdW-DF2, 0.49 (43%) in r²SCAN+rVV10, 0.33 (29%) in optB88-vdW and 0.29 (25%) in RPBE. In rev-vdW-DF2, all of them were too strong. RPBE's error is mostly that of NH₃ and two alkanes, which it binds too weakly or not at all. In rev-vdW-DF2, 7 differences between them of over 0.2 eV (0.61 on average) were 25% off, and 100% had the right sign. So rev-vdW-DF2 missed our pass mark (0.2 eV and 25%, with differences under 50% off and 85% right in sign). Trends between faces are barely tested. No measured case had a halogen, a precursor or a large ligand, or was on Mo or a compound.", "A random 75 early fragments were searched again, about three times as hard and from another seed. In rev-vdW-DF2 that found a state over 0.1 eV lower (3% of a mean formation energy) in 6 of them, by at most 0.8 eV. The larger ones among them had had about 50 to 65 starts on PET-MAD, where later ones have 112."], "adsorption_energy_eV": {"reaction": "SiClF3(g) → SiClF3*", "rev-vdW-DF2": -0.41, "r²SCAN+rVV10": -0.54, "optB88-vdW": -0.48, "RPBE": 0.21, "range": "0.75 eV, 183% of their mean size (0.13 eV without RPBE)", "signs": "differ, but only by RPBE's"}, "formation_energy_eV": {"reaction": "3 HF(g) + SiH4(g) + HCl(g) → SiClF3* + 4 H2(g)", "rev-vdW-DF2": -5.05, "r²SCAN+rVV10": -5.51, "optB88-vdW": -5.3, "RPBE": -3.95, "range": "1.56 eV, 31% of their mean size (0.46 eV without RPBE)", "signs": "agree"}, "desorption": {"about": "Whole, by detailed balance with an ideal gas, assuming that every collision sticks with no barrier, on 15 sites a nm². It may react sooner. The adsorbate's atoms vibrate harmonically on a rigid slab, with imaginary modes and those under 50 cm⁻¹ raised to that, which understates the entropy of what is loosely bound.", "°C": [200, 300, 400], "rev-vdW-DF2_zero_point_change_on_adsorbing_eV": 0.02, "free_energy_of_adsorption_at_10_Pa_eV": {"rev-vdW-DF2": [0.78, 1.01, 1.24], "r²SCAN+rVV10": [0.65, 0.89, 1.12], "optB88-vdW": [0.71, 0.95, 1.18]}, "log10_rate_constant_per_s": {"rev-vdW-DF2": [12.1, 12.7, 13.1], "r²SCAN+rVV10": [10.8, 11.6, 12.1], "optB88-vdW": [11.5, 12.2, 12.6], "range": [1.3, 1.1, 1.0]}, "unbound_at_this_structure_or_too_weakly_bound_for_a_rate_in": ["RPBE"]}, "in_rev-vdW-DF2": {"bonded": "Cl to 1 Co", "bonds_to_the_slab_Å": {"Cl5–Co(s)": [2.49]}, "own_bonds_Å": {"F1–Si2": 1.57, "Si2–F3": 1.57, "Si2–F4": 1.58, "Si2–Cl5": 2.04}, "bader_charge_e": -0.03, "bader_charges_e": {"F1": -0.84, "Si2": 3.22, "F3": -0.84, "F4": -0.83, "Cl5": -0.73}, "work_function_eV": {"clean": 4.79, "with_it": 4.55}, "d_band_centre_of_the_bonded_atoms_when_clean_eV": -1.05, "largest_move_of_a_slab_atom_Å": 0.09, "wavenumbers_cm-1": "13 26 34 51 63 92 204 210 312 321 324 535 823 970 972", "poses_and_their_eV_above_it_on_the_structures_mesh": [["Cl to 1 Co", 0.0], ["no bond to the slab", 0.17]], "structure_Å": "F1 0.00 0.00 3.12; Si2 -0.59 1.43 3.42; F3 -2.10 1.48 2.97; F4 -0.51 1.70 4.97; Cl5 0.49 2.86 2.46; Co(s) 0.17 2.50 0.02"}, "run_times": ["a search for a fragment's poses with the learned potential PET-MAD (101 atoms): 1,107 s on 16 vCPUs (Intel Xeon).", "relaxations with a learned potential, and not DFT (101 atoms): 22 s on one shared H100.", "rev-vdW-DF2 relaxation of a slab, 6 runs (96 to 101 atoms): 26 to 261 s each on 16 vCPUs (AMD EPYC, Intel Xeon).", "rev-vdW-DF2 single point on a slab, with a search for lower electronic states, 3 runs (96 to 101 atoms): 18 to 1,263 s each on 16 vCPUs (AMD EPYC, Intel Xeon).", "r²SCAN+rVV10 single point on a slab, with a search for lower electronic states, 2 runs (96 to 101 atoms): 173 to 566 s each on 16 vCPUs (AMD EPYC, Intel Xeon).", "optB88-vdW single point on a slab, with a search for lower electronic states, 2 runs (96 to 101 atoms): 42 to 50 s each on 16 vCPUs (AMD EPYC).", "RPBE single point on a slab, with a search for lower electronic states, 2 runs (96 to 101 atoms): 36 to 41 s each on 16 vCPUs (AMD EPYC).", "rev-vdW-DF2 force constants of an adsorbate by finite differences in the DFT code (101 atoms): 692 s on 16 vCPUs (Intel Xeon)."]}